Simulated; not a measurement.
{"formula": "La4CoAg", "space_group": "C2/c", "property": "Bader charges", "method": {"name": "r²SCAN, with Bader's analysis of the density", "program": "our DFT code", "known_error": "In our tests on over 100 crystals, our DFT code's and VASP's mean charges of an element differed by 0.01 e in the median, and by about 0.3 e at most, in perchlorates, where our DFT code's match a calculation with all the electrons."}, "notes": ["Sites are numbered by element in the order of the structure's list, and are given only where an element's atoms differ by 0.05 e or more.", "A Bader charge is not an oxidation state: in a salt it's usually smaller, and in an alloy it also counts how the atoms share the space.", "Our own script averages the atoms' charges, and gives any maximum of the density on a bond between two like atoms of a non-metal or metalloid to those atoms.", "Electrons between the atoms, as in an electride, count as an atom's unless the density has a maximum there.", "The remaining notes are on the crystal's structure and ground state.", "r²SCAN puts the magnetic metals Cr, Fe and Co too low in energy beside many of their compounds, so one that has been made can seem unstable, most of all where that element is among its competing phases.", "r²SCAN can give a metal moments that are too large, or that the real one lacks, and can choose the wrong order."], "values": {"mean_charges_e": {"La": 0.74, "Co": -1.43, "Ag": -1.54}, "charges_of_unlike_sites_e": {"La1": 0.71, "La2": 0.78}, "mean_basin_volumes_Å3": {"La": 30.3, "Co": 22.3, "Ag": 34.8}}, "structure": {"cell": {"a": 8.973, "b": 14.249, "c": 6.424, "beta": 119.78}, "sites": [["La", "8f", 0.1166, 0.1878, 0.0839], ["La", "8f", 0.2355, 0.4366, 0.333], ["Co", "4e", 0, 0.0142, 0.25], ["Ag", "4e", 0, 0.6215, 0.25]], "relaxed_in": "r²SCAN", "starting_structure": "a calculated one from the Alexandria database"}, "ground_state": {"method": "r²SCAN", "program": "our DFT code", "energy_above_hull_meV_per_atom": 54, "magnetic_order": "ferromagnetic"}, "run_times": {"this_property": ["Our DFT code, r²SCAN single point with Bader charges (12 atoms, 384 k-points, spin-polarised): 2.7 min on 16 vCPUs (Intel Xeon)."]}}